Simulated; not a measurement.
{"formula": "Li4Ta3NbO12", "space_group": "R3", "property": "core-level shift in X-ray photoemission", "of": {"line": "O 1s", "reference": "IrO₂, in space group 136"}, "method": {"name": "r²SCAN without spin–orbit coupling, with a core electron taken out of one atom in a supercell of 80 atoms, and the valence electrons relaxed (ΔSCF). Our own script subtracts the reference crystal's result", "program": "VASP 6.6.1, with our DFT code and pydefect 0.10.1 for a charged supercell's images", "known_error": "In our tests on 16 lines of oxides with a gap, 11 shifts were 0.4 to 1.5 eV above the measured ones, by 1.1 on average, and the others, which were Ti's and those of the narrow-gap Bi₂O₂Se, were up to 0.8 below them."}, "notes": ["The hole leaves the supercell charged. The screening part includes a correction of +0.47 eV for its periodic images, with the electrons' permittivity of 4.7 that our DFT code gives in r²SCAN.", "Counted from the valence band's top, as the known error's measurements of such crystals are too, a shift tells as much of that top as of the atom's charge. Counted from the Fermi level, as most spectra are, the line would lie higher by up to that top's real distance from the conduction band. The top is r²SCAN's, whose error differs between kinds of state, so a small shift between two crystals with unlike tops may be the functional's.", "The sites of O are numbered as the structure lists them, and a value without a site is the mean over its atoms.", "A positive shift is a higher binding energy than the reference's. The initial-state part is from the level's depth in the ground state, and the screening part is positive where the hole is screened less well than in the reference. Satellites, vibrations and surfaces are left out.", "The level's depth is from the crystal's own cell, and the screening part from two runs of the supercell with the same settings, with the hole and without. There the hole's atom is a species of its own, and the others may have softer PAW files.", "The reference was calculated at its measured structure.", "The remaining notes are on the crystal's structure and ground state.", "In a wide-gap oxide of Ti, V, Nb, Ta, Mo or W, the gap in r²SCAN is typically 0 to 15% below the measured edge of absorption, by our tests."], "values": {"binding_energy_from_the_valence_band_top_eV": 527.64, "binding_energy_shift_eV": -2.36, "initial_state_part_eV": -3.86, "screening_part_eV": 1.5, "binding_energy_from_the_valence_band_top_by_site_eV": {"O1": 527.55, "O2": 527.66, "O3": 527.64, "O4": 527.7}, "binding_energy_shift_by_site_eV": {"O1": -2.45, "O2": -2.34, "O3": -2.36, "O4": -2.3}, "initial_state_part_by_site_eV": {"O1": -3.94, "O2": -3.9, "O3": -3.77, "O4": -3.85}, "screening_part_by_site_eV": {"O1": 1.49, "O2": 1.55, "O3": 1.41, "O4": 1.55}, "counted_from": "the valence band's top", "reference_counted_from": "the Fermi level"}, "structure": {"cell": {"a": 5.136, "c": 27.638}, "sites": [["Li", "3a", 0, 0, 0], ["Li", "3a", 0, 0, 0.2489], ["Li", "3a", 0, 0, 0.4987], ["Li", "3a", 0, 0, 0.7482], ["Ta", "3a", 0, 0, 0.1405], ["Ta", "3a", 0, 0, 0.3905], ["Ta", "3a", 0, 0, 0.8904], ["Nb", "3a", 0, 0, 0.6402], ["O", "9b", 0.0459, 0.7025, 0.3567], ["O", "9b", 0.0469, 0.3439, 0.1067], ["O", "9b", 0.0469, 0.3436, 0.6066], ["O", "9b", 0.0471, 0.703, 0.8567]], "relaxed_in": "r²SCAN", "starting_structure": "an ordered model of a disordered alloy, made by putting other elements into a structure from the Materials Project or the Crystallography Open Database and relaxing it with the learned potential PET-OMat"}, "ground_state": {"method": "r²SCAN", "program": "our DFT code", "energy_above_hull_meV_per_atom": 1, "magnetic_order": "none"}, "run_times": {"this_property": ["Our DFT code, r²SCAN DFPT permittivity and Born charges with their ground state (20 atoms, 49 k-points, further k-points of its own for the field's response): 15 s on 16 vCPUs (AMD EPYC).", "pydefect, image-charge correction: 1 s on 4 vCPUs (AMD EPYC).", "Its runs, timed or not, include those on its reference."]}}